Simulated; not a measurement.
{"formula": "Sr10FeRu4O20", "space_group": "I4/m", "property": "magnetic ground state among collinear orders", "method": {"name": "r²SCAN+U (U = 2.5 eV on Fe)", "program": "dft", "known_error": "On oxides and halides with a U in our tests, it told rightly whether a magnet has a net moment or is an antiferromagnet in 158 of 184, missed measured ordered moments by 0.3 μB on average, and gave an order to 10 of 11 that really have none. Its competing phases and elements may have used any of our builds. Put on one zero, their energies agreed within 0.13 meV per atom in nine of ten, but about one magnetic run in fifty ended in another state."}, "notes": ["The moments are spins alone, and a site's is that within a sphere whose radius is about 0.4 of its atom's shortest bond. That holds only a third to three quarters of a 4d or 5d ion's spin.", "A label such as O1 counts that element's sites, in the structure's order."], "caution": "Some of these results are doubtful; see the notes after them.", "values": {"magnetic_order": "ferromagnetic", "kind_of_order_is_decided_in_this_method": false, "net_moment_μB_per_formula_unit": 14.0, "magnetisation_T": 0.34, "site_moments_μB": {"Fe": 3.91, "Ru": 1.23, "O1": 0.21, "O2": 0.14, "O3": 0.18, "O4": 0.2, "O5": 0.06}, "spin_polarisation_at_fermi_level_percent": -100, "whole_band_gap_of_the_insulating_spin_eV": 1.72, "list_of_orders": [{"order": "parallel spins", "energy_meV_per_magnetic_atom": 0}, {"order": "spins opposed in none of the Ru–Ru pairs at 3.89 Å, none of the Fe–Ru pairs at 3.90 Å, none of the Ru–Ru pairs at 3.92 Å and all at 6.88 Å", "energy_meV_per_magnetic_atom": 2.1}, {"order": "spins opposed in 1/4 of the Ru–Ru pairs at 3.89 Å, 1/4 of the Fe–Ru pairs at 3.90 Å, 1/4 of the Ru–Ru pairs at 3.92 Å and 1/4 at 6.88 Å", "energy_meV_per_magnetic_atom": 15.2}, {"order": "Fe opposed to Ru (spins opposed in none of the Ru–Ru pairs at 3.89 Å, all of the Fe–Ru pairs at 3.90 Å, none of the Ru–Ru pairs at 3.92 Å and none at 6.88 Å)", "energy_meV_per_magnetic_atom": 16.9}, {"order": "spins opposed in all of the Ru–Ru pairs at 3.89 Å, all of the Fe–Ru pairs at 3.90 Å, all of the Ru–Ru pairs at 3.92 Å and half at 6.88 Å", "energy_meV_per_magnetic_atom": 117}]}, "structure": {"cell": {"a": 8.734, "c": 12.608}, "sites": [["Sr", "4e", 0, 0, 0.3545], ["Sr", "16i", 0.0991, 0.2964, 0.145], ["Fe", "2a", 0, 0, 0], ["Ru", "8h", 0.1988, 0.5999, 0], ["O", "4c", 0, 0.5, 0], ["O", "4e", 0, 0, 0.1612], ["O", "8h", 0.1, 0.7963, 0], ["O", "8h", 0.2996, 0.399, 0], ["O", "16i", 0.1011, 0.2988, 0.3391]], "relaxed_in": "r²SCAN+U (U = 2.5 eV on Fe)", "starting_structure": "a guess, made by putting other elements into another crystal's structure, and relaxing or resizing it with learned potentials"}, "ground_state": {"method": "r²SCAN+U", "program": "dft", "energy_above_hull_meV_per_atom": 0}, "notes_on_the_results": {"notes": ["By their coarse meshes of k-points, the list's energies can be several meV off.", "The polarisation is averaged over about 0.1 eV, and is negative since it favours the minority spin.", "The magnetic order is undecided, since the lowest states are too close to rank with confidence. The values are for one of them. The pairs that O bridges at over 140° are Ru–O–Ru at 3.89 Å (180°) and 3.92 Å (180°); and Fe–O–Ru at 3.90 Å (179°).", "This is the lowest state found from 18 collinear starts. The list's distances and energies, per Fe or Ru atom, are from rougher runs with fewer k-points, on the structure relaxed from parallel spins. The list leaves out further states, from +18.3 up.", "The electrons with a U may settle in several states, and this is the lowest that a search found in this cell.", "It is a half-metal, with its gap in the majority spin.", "The crystal comes out as a metal with its U, which suits insulators: a U favours moments, and an order of charges or orbitals that would open a gap can be missed.", "The ground state leaves out spin–orbit coupling, which is strong on Ru, and can change or remove the moments, and with them the order and any gap."]}}